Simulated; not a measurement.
{"formula": "SrIrPdGa2", "space_group": "I-4m2", "property": "relaxed structure and formation energy", "method": {"name": "r²SCAN", "program": "dft", "known_error": "On alloys and other crystals with few anions or none in our tests, it missed measured formation enthalpies by 0.05 eV per atom and volumes by 1.5% on average. Its competing phases and elements may have used any of our builds. Put on one zero, their energies agreed within 0.13 meV per atom in nine of ten, but about one magnetic run in fifty ended in another state."}, "notes": ["A learned potential took the relaxation's first steps, and DFT finished it. No distortion of lower symmetry was looked for, except any that an order of spins or orbitals brings, so the crystal may be unstable against one.", "The values with spin–orbit coupling rest on a further run, with no atom moved. All the others leave it out.", "The hull is built from a list of measured and predicted phases of these elements, in the same method. Most of those were relaxed by a learned potential and then loosely by DFT, which in a few left the potential's cell as it was.", "In our tests the cohesive energies of 22 transition metals missed by 0.4 eV per atom on average, and a compound carries its elements' errors in proportion.", "The states at the Fermi level are averaged over about 0.1 eV.", "Our list of phases has no other structure of this formula, so none was compared."], "structure": {"cell": {"a": 4.26, "c": 10.714}, "sites": [["Sr", "2a", 0, 0, 0], ["Ir", "2c", 0, 0.5, 0.25], ["Pd", "2d", 0, 0.5, 0.75], ["Ga", "4e", 0, 0, 0.3702]], "relaxed_in": "r²SCAN", "before_relaxation": {"source": "a calculated one from the Alexandria database", "space_group": "I-4m2", "cell": {"a": 4.292, "c": 10.807}, "sites": [["Sr", "2a", 0, 0, 0], ["Ir", "2c", 0, 0.5, 0.25], ["Pd", "2d", 0, 0.5, 0.75], ["Ga", "4e", 0, 0, 0.3719]]}}, "values": {"formation_energy_eV_per_atom": -0.692, "energy_above_hull_meV_per_atom": 30, "cohesive_energy_eV_per_atom": 4.43, "band_gap_eV": 0.0, "states_at_fermi_level_per_eV_per_atom": 0.42, "unenhanced_sommerfeld_coefficient_mJ_per_K2_per_mol_of_atoms": 1.0, "density_g_per_cm3": 8.98, "volume_Å3_per_atom": 19.44, "magnetic_order": "none", "formation_energy_with_spin_orbit_eV_per_atom": -0.684, "band_gap_with_spin_orbit_eV": 0.0, "states_at_fermi_level_with_spin_orbit_per_eV_per_atom": 0.44, "dimensions_of_bonding": 3, "is_polar": false, "nearest_neighbours_Å": {"Ir–Ga": 2.49, "Pd–Ga": 2.49, "Sr–Ga": 3.32}, "neighbours": {"Sr": "8 Ga at 3.32 Å, 4 Ir at 3.42 Å and 4 Pd at 3.42 Å", "Ir": "4 Ga at 2.49 Å, 4 Pd at 3.01 Å and 4 Sr at 3.42 Å [distorted cuboctahedron]", "Pd": "4 Ga at 2.49 Å, 4 Ir at 3.01 Å and 4 Sr at 3.42 Å [distorted cuboctahedron]", "Ga": "2 Ir at 2.49 Å, 2 Pd at 2.49 Å, 1 Ga at 2.78 Å and 4 Sr at 3.32 Å"}, "lowest_mixture_of_other_formulas": [{"formula": "SrIr2Ga2", "space_group": "Fddd", "share_of_atoms": 0.5, "formation_energy_eV_per_atom": -0.674, "structure_is_by_analogy": true}, {"formula": "SrPd3Ga2", "space_group": "P6/mmm", "share_of_atoms": 0.4, "formation_energy_eV_per_atom": -0.812, "structure_is_from": "OQMD"}, {"formula": "SrGa2", "space_group": "P6/mmm", "share_of_atoms": 0.1, "formation_energy_eV_per_atom": -0.602, "structure_is_from": "the Materials Project"}], "energy_above_that_mixture_meV_per_atom": 30}, "notes_on_the_results": {"notes": ["The formation energy is relative to fcc Sr (ferromagnetic in r²SCAN, unlike the real metal; the moments lower that metal by about 8 meV per Sr atom), fcc Ir, fcc Pd (ferromagnetic in r²SCAN, unlike the real metal; the moments lower that metal by about 10 meV per Pd atom) and α-Ga.", "No lower state came from starting with parallel or opposed spins."]}, "run_times": {"relaxation_and_ground_state": ["The learned potential PET-MAD, first guess at the structure, which DFT may not use (5 atoms): 17 s on 4 vCPUs (Intel Xeon).", "r²SCAN single point, 10 runs: from 7 s (5 atoms, 400 k-points, light settings) to 28 s (10 atoms, 200 k-points, spin-polarised, light settings) on 4 vCPUs (Intel Xeon), summing to 2.2 min.", "r²SCAN single point (10 atoms, 256 k-points, spin-polarised, light settings): 32 s on 16 vCPUs (Intel Xeon).", "r²SCAN relaxation (5 atoms, 400 k-points, 5 steps): 15 s on 4 vCPUs (Intel Xeon).", "r²SCAN single point with band energies (5 atoms, 512 k-points, bands at 187 k-points): 27 s on 4 vCPUs (Intel Xeon).", "r²SCAN single point with density of states (5 atoms, 243 k-points, 1,944-point k-mesh for the density of states): 22 s on 4 vCPUs (Intel Xeon).", "r²SCAN+SOC single point with density of states (5 atoms, 243 k-points, 1,944-point k-mesh for the density of states): 18 s on 16 vCPUs (Intel Xeon).", "Together these used 27 vCPU-minutes."]}}